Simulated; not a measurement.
{"material": "amorphous Si₆₉Ca₂₆Y₅ oxynitride with 64% N", "family": "silicate glasses and oxynitrides", "design": {"base": "Si", "second": "Ca", "second_percent": 26, "third": "Y", "third_percent": 5, "fourth": null, "fourth_percent": 0, "nitrogen": 64}, "nominal_atomic_percent": {"Ca": 11.31, "N": 36.16, "O": 20.34, "Si": 30.01, "Y": 2.17}, "method": "One cell of this glass, which learned potentials quenched from the melt and DFT then relaxed. One cell's values scatter about the glass's. Springs kept the hot anions from pairing. So fast a quench leaves more disorder than a real glass has, and the composition may really crystallise or unmix. VASP then calculated the cells in r²SCAN+rVV10 at one k-point, without spin. A cell counts as relaxed if no force is over 0.15 eV/Å. A learned potential proposes how the ions follow a strain or a field, and directions in which it slides are pinned. That can leave one cell's modulus a fifth too high. The moduli are Voigt's averages, an upper bound. Neighbours are counted within 1.32 times the cation's usual distance to its three nearest anions, and their means are over the cations. The mean bond length averages each kind of bond's median. The formation energy is from the elements' crystals and molecules, whose runs had their own cutoff and k-meshes, with no correction. The electrons' responses are plain r²SCAN's. The spectrum is of independent electrons on a finer mesh, with the empty bands raised by HSE06's shift. Tauc's line is fitted where α is 30,000 to 200,000 per cm, and no gap is given where it ends well below the cells' lowest transitions. The index is at 633 nm, from ε∞ in a finite field, with that spectrum's dispersion.", "check_against_measurements": {"summary": "Against measurements on dense films and bulk glasses of oxides and oxynitrides, this method's mean error, and its root-mean-square error in a change, were: density 1% low and 5% (45 cases); Young's modulus 18% low and 21% (29 cases); index 1% high and 3% (34 cases); dielectric constant κ 3% low and 37% (76 cases); Tauc gap 13% low and 23% (31 cases, and 1 with no value). Over amorphous materials of all sorts, they were 1% high and 2% for 50 bond lengths, and 1% high and 13% for 53 coordination numbers. No formation energy or thermal conductivity was compared.", "properties": {"density": {"bar": "met", "least_change_taken_as_resolved": "12%"}, "Young's modulus": {"bar": "missed, with an error in a change of 21% (23% among films), against a bar of 11% and 64% for predicting no change", "least_change_taken_as_resolved": "26%"}, "refractive index": {"bar": "missed, with an error in a change of 4.1% among films, against a bar of 3.5% and 19% for predicting no change", "least_change_taken_as_resolved": "7%"}, "dielectric constant κ": {"bar": "missed, with an error in a change of 37% (45% among films), against a bar of 15% and 90% for predicting no change", "least_change_taken_as_resolved": "45%"}, "Tauc gap": {"bar": "missed, with an error in a change of 23%, against a bar of 9% and 39% for predicting no change", "least_change_taken_as_resolved": "26%"}, "mean bond length": {"bar": "missed, with an error in a change of 2.7% among films, against a bar of 2% and 22% for predicting no change", "least_change_taken_as_resolved": "4%"}, "mean coordination number": {"bar": "missed, with an error in a change of 13% (15% among films), against a bar of 10% and 69% for predicting no change", "least_change_taken_as_resolved": "17%"}}}, "atoms_in_the_cell": {"Ca": 11, "N": 36, "O": 20, "Si": 30, "Y": 2}, "density_g_per_cm3": 3.072, "youngs_modulus_gpa": 142.54, "mean_coordination": 4.558, "mean_bond_length_angstrom": 2.009, "formation_energy_ev_per_atom": -1.896, "static_dielectric_constant": 9.749, "refractive_index": 1.913, "tauc_gap_ev": 4.623, "bulk_modulus_gpa": 95.602, "shear_modulus_gpa": 56.948, "electronic_dielectric_constant": 3.559, "hse06_gap_between_levels_at_gamma_ev": 4.043, "failures": [], "structure_from_the_learned_potential": {"cubic_cell_side_angstrom": 10.735, "positions_angstrom": {"Ca": [[6.119, 6.437, 2.192], [10.101, 1.619, 9.981], [9.854, 3.612, 3.065], [6.918, 0.309, 7.496], [2.123, 1.091, 2.272], [7.847, 9.653, 1.2], [8.044, 5.736, 6.044], [1.981, 5.3, 2.131], [4.428, 9.283, 4.557], [9.85, 1.604, 6.337], [0.622, 7.745, 6.447]], "N": [[5.541, 2.946, 4.881], [4.463, 2.526, 0.393], [7.258, 6.736, 8.407], [4.76, 7.9, 8.778], [0.647, 5.492, 9.433], [5.07, 1.497, 8.555], [3.058, 10.083, 8.186], [1.291, 3.722, 4.627], [4.201, 4.437, 2.72], [9.299, 7.407, 4.947], [10.591, 7.771, 0.165], [3.615, 4.909, 5.505], [8.531, 5.687, 10.713], [2.729, 1.939, 6.834], [4.799, 0.279, 6.12], [7.087, 9.378, 9.353], [6.69, 3.705, 1.554], [1.839, 6.586, 4.343], [10.341, 5.832, 2.388], [8.033, 1.032, 2.613], [6.888, 3.514, 9.604], [2.917, 3.665, 9.076], [6.956, 3.668, 6.887], [3.409, 2.052, 4.158], [7.694, 1.385, 5.405], [8.532, 7.621, 2.161], [2.0, 9.302, 4.961], [8.966, 2.945, 0.775], [9.115, 4.662, 8.105], [0.808, 1.154, 4.529], [1.888, 9.827, 0.408], [10.098, 9.934, 5.841], [2.037, 1.409, 9.616], [0.374, 2.939, 7.912], [1.866, 7.72, 8.634], [9.586, 7.45, 8.501]], "O": [[2.767, 7.132, 0.758], [8.212, 4.009, 4.553], [4.37, 9.39, 0.209], [3.53, 7.668, 6.469], [7.719, 9.635, 4.341], [0.891, 5.419, 6.7], [4.827, 7.15, 4.097], [0.306, 8.426, 3.075], [6.258, 7.871, 0.624], [9.923, 10.504, 0.793], [1.923, 3.027, 1.058], [6.775, 1.216, 0.242], [4.751, 5.258, 0.376], [5.772, 6.552, 6.336], [8.548, 1.839, 8.231], [2.97, 8.818, 2.64], [5.669, 0.395, 3.716], [7.886, 8.92, 6.836], [4.743, 5.401, 8.306], [0.351, 10.063, 9.272]], "Si": [[7.203, 3.01, 5.348], [3.273, 8.374, 7.998], [1.793, 8.149, 3.727], [9.77, 7.265, 3.299], [4.335, 6.526, 5.481], [8.781, 8.958, 5.413], [4.169, 3.725, 4.181], [9.487, 6.661, 1.097], [8.673, 6.025, 9.039], [7.999, 8.323, 8.385], [0.176, 9.446, 0.157], [0.703, 10.307, 4.966], [1.983, 2.238, 5.118], [4.975, 3.95, 1.299], [0.415, 7.163, 9.364], [7.824, 4.116, 0.26], [7.91, 3.345, 8.215], [1.811, 5.175, 5.283], [3.921, 0.702, 7.489], [3.061, 8.69, 0.961], [1.938, 2.539, 8.254], [0.157, 4.596, 8.082], [2.865, 2.698, 10.5], [4.878, 1.351, 4.812], [5.755, 2.112, 10.008], [7.381, 0.491, 4.012], [1.964, 10.461, 9.487], [7.612, 2.099, 1.443], [5.668, 8.655, 10.111], [5.658, 6.651, 7.993]], "Y": [[3.113, 5.837, 9.699], [4.739, 3.549, 7.343]]}}, "structure_relaxed_by_dft": {"cubic_cell_side_angstrom": 10.73, "positions_angstrom": {"Ca": [[6.122, 6.447, 2.187], [10.084, 1.601, 9.957], [9.844, 3.612, 3.041], [6.914, 0.311, 7.484], [2.063, 1.097, 2.288], [7.85, 9.655, 1.203], [8.044, 5.736, 6.048], [1.976, 5.298, 2.145], [4.446, 9.268, 4.546], [9.832, 1.625, 6.308], [0.612, 7.724, 6.432]], "N": [[5.55, 2.944, 4.857], [4.469, 2.523, 0.395], [7.255, 6.733, 8.396], [4.766, 7.916, 8.765], [0.646, 5.489, 9.421], [5.081, 1.486, 8.549], [3.043, 10.085, 8.169], [1.286, 3.722, 4.617], [4.205, 4.448, 2.72], [9.303, 7.397, 4.954], [10.575, 7.767, 0.156], [3.616, 4.9, 5.501], [8.525, 5.678, 10.71], [2.735, 1.955, 6.837], [4.795, 0.281, 6.11], [7.091, 9.382, 9.349], [6.698, 3.689, 1.561], [1.831, 6.585, 4.346], [10.329, 5.833, 2.393], [8.046, 1.021, 2.619], [6.881, 3.504, 9.601], [2.913, 3.667, 9.082], [6.945, 3.661, 6.882], [3.405, 2.061, 4.156], [7.678, 1.37, 5.405], [8.532, 7.627, 2.159], [2.003, 9.294, 4.977], [8.967, 2.932, 0.772], [9.107, 4.653, 8.102], [0.81, 1.152, 4.545], [1.881, 9.812, 0.402], [10.087, 9.933, 5.849], [2.039, 1.41, 9.622], [0.367, 2.927, 7.914], [1.86, 7.719, 8.613], [9.582, 7.444, 8.484]], "O": [[2.775, 7.134, 0.768], [8.242, 3.987, 4.578], [4.36, 9.404, 0.191], [3.541, 7.666, 6.454], [7.711, 9.616, 4.342], [0.89, 5.406, 6.697], [4.829, 7.133, 4.08], [0.309, 8.429, 3.077], [6.243, 7.894, 0.634], [9.922, 10.509, 0.799], [1.931, 3.033, 1.081], [6.772, 1.199, 0.252], [4.765, 5.251, 0.374], [5.779, 6.548, 6.322], [8.541, 1.838, 8.217], [2.971, 8.831, 2.648], [5.669, 0.389, 3.703], [7.877, 8.921, 6.835], [4.734, 5.406, 8.292], [0.343, 10.069, 9.266]], "Si": [[7.199, 2.999, 5.348], [3.267, 8.375, 7.983], [1.794, 8.154, 3.734], [9.762, 7.265, 3.302], [4.337, 6.515, 5.472], [8.778, 8.948, 5.416], [4.17, 3.726, 4.178], [9.478, 6.659, 1.095], [8.67, 6.021, 9.034], [7.998, 8.321, 8.382], [0.17, 9.437, 0.159], [0.712, 10.302, 4.995], [1.984, 2.243, 5.124], [4.98, 3.943, 1.307], [0.41, 7.158, 9.352], [7.824, 4.107, 0.262], [7.895, 3.345, 8.211], [1.811, 5.169, 5.278], [3.92, 0.706, 7.483], [3.065, 8.699, 0.968], [1.932, 2.54, 8.26], [0.153, 4.585, 8.079], [2.868, 2.698, 10.507], [4.876, 1.351, 4.799], [5.756, 2.105, 10.007], [7.376, 0.476, 4.009], [1.964, 10.456, 9.484], [7.615, 2.086, 1.452], [5.667, 8.675, 10.102], [5.653, 6.656, 7.981]], "Y": [[3.121, 5.842, 9.706], [4.725, 3.548, 7.342]]}}, "run_times": ["melt and quench on the learned potential PET-MAD-S 1.6 (with VASP's single points, to correct its pressure), 6 runs (99 to 103 atoms): 5,212 to 8,618 s each on 4 vCPUs (AMD EPYC).", "r²SCAN+rVV10 relaxation in VASP, 6 runs (99 to 103 atoms): 222 to 782 s each on 16 vCPUs (AMD EPYC, Intel Xeon).", "r²SCAN response to a field in VASP, 4 runs (99 to 101 atoms): 1,284 to 1,947 s each on 16 vCPUs (AMD EPYC).", "r²SCAN+rVV10 force constants in VASP, 4 runs (99 to 101 atoms): 500 to 549 s each on 16 vCPUs (AMD EPYC, Intel Xeon).", "r²SCAN+rVV10 elastic constants in VASP, 6 runs (99 to 103 atoms): 742 to 1,231 s each on 16 vCPUs (AMD EPYC, Intel Xeon).", "HSE06 levels in VASP, 4 runs (99 to 101 atoms): 105 to 295 s each on 16 vCPUs (AMD EPYC, Intel Xeon).", "r²SCAN optical spectrum in VASP, 4 runs (99 to 101 atoms): 428 to 712 s each on 16 vCPUs (AMD EPYC, Intel Xeon)."]}